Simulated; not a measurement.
{"title": "On β-ZrF₄(100) with one added ZrF₄ unit, one Zr atom takes 3 OiPr in exchange for the surface's halide", "sort": "ligand exchange", "process": "A model of a step in thermal atomic layer etching. Materials and reagents are varied systematically, so this pair needn't be a known or workable etch.", "surface": "β-ZrF₄(100) with one added ZrF₄ unit. The reacting atom is the added Zr. As prepared it has 6 F as neighbours, of which 2 F are terminal. But the starting surface here is a rebuilt form that a search found, 0.06 eV below the prepared one in r²SCAN+rVV10, in which the Zr atom has 6 F as neighbours.", "notation": "Each energy is that of its equation's right side less the left, so it's negative where energy is released. What isn't in square brackets is a gas. OiPr is isopropoxide.", "series": [{"series": "On fluorides and fluorinated surfaces, a metal atom takes 3 OiPr in exchange for the surface's halide", "what_changes": "the surface", "here": "β-ZrF₄(100) with one added ZrF₄ unit"}, {"series": "On β-ZrF₄(100) with one added ZrF₄ unit, one Zr atom takes 3 of an anionic ligand in exchange for the surface's halide", "what_changes": "the ligand", "here": "OiPr"}, {"series": "On β-ZrF₄(100) with one added ZrF₄ unit, one Zr atom takes one OiPr after another", "what_changes": "their number", "here": 3}], "method": {"slab": "The slab was cut from the crystal, at r²SCAN+rVV10's lattice, as a stoichiometric and nonpolar one whose ending the learned potential PET-MAD chose. Both its sides were relaxed in r²SCAN+rVV10 before its lowest atoms were held. One formula unit was then put on top, in the lowest place that the potential found, as a model of a rough surface. A search with that potential then led to a lower form of its top, which DFT confirmed and relaxed. For this record DFT relaxed all but the 54 held atoms of the slab's 165 (Zr₃₃F₁₃₂), in a periodic cell of 12.59 by 12.59 Å at 75° (1.54 nm²) that is 35 Å high.", "dft": "Plane-wave PAW DFT in our DFT code, with a cutoff of 570 eV (around which the plane waves fade out), the Γ point alone, Gaussian smearing of 0.02 eV and a dipole correction. Each gas is one molecule in a box, at the same cutoff. Structures were converged on r²SCAN+rVV10's own forces, to 0.03 eV/Å unless a doubt says otherwise, by our optimiser, in which a learned potential only chooses the next point. Each energy is then a single point with a search for lower electronic states, magnetic ones included. The values in HSE06-D3(BJ), rev-vdW-DF2, RPBE and ωB97M-V are such single points on r²SCAN+rVV10's structures, and not those methods' own minima or saddles. RPBE has no dispersion term, so can put a state that dispersion binds, as it does a large adsorbed molecule, far too high.", "search": "Each changed surface was searched with the potential PET-MAD-S 1.6, learned from r²SCAN without spin, with D3(BJ) added, in 432 to 480 relaxations from random starts, short hot dynamics, ligands placed anew and hops of anions. Only forms in which every ligand is whole and bonded to the reacting atom, and no other metal atom has moved by over 1.6 Å, were counted. Those counts include a deeper search, from new starts and with more moves of anions, for the surface with 2 OiPr on its Zr atom and 2 F fewer, the surface with 3 OiPr on its Zr atom and 3 F fewer and the surface without its Zr atom and 4 F. The vacancy was also searched without the limit on moves, which gained 0.1 eV at most. More starts were then made from these states' forms and their relatives' (with other ligands, or more or fewer, on this slab or a like one), and most were first relaxed and ranked with a second learned potential. Such a start led DFT to the given form of [the starting surface], [the surface with 2 OiPr on its Zr atom and 2 F fewer] and [the surface with 3 OiPr on its Zr atom and 3 F fewer]. This record's counts and times leave out that ranking, and the starts that weren't kept. Molecules' shapes and spins were searched with the learned potential OrbMol-v2. DFT relaxed the lowest one or few of each, and its own lowest is given. A lower form may exist.", "crystal": "The bulk crystal is ZrF₄ in the space group C2/c, relaxed in r²SCAN+rVV10, with a 3×3×4 mesh of k-points."}, "known_errors": ["This sort missed our check against the temperatures at which chlorosilanes and TiCl₄ begin to etch fluoride powders, which tests only an order. Over 17 cases, the energy of an atom's whole removal from one flat face in r²SCAN+rVV10 put 28 of 38 like pairs (74%) in the measured order, where the mark was 75% and chance gives 50%. Those cases rest on seven slabs, and no other ligand or sort of surface was tested.", "A search with twice the effort and another seed led DFT to a form of one of the changed surfaces over 0.1 eV lower in 11 of 46 repeated cases (by up to 1.33 eV). Those repeats were made without any deeper search. On halides, slabs with 1.5 to 2.1 times the atoms changed 12 cases' energies by 0.076 eV on average (2.1% of their mean size), and by at most 0.22. VASP, on the same structures and where it found the same total moments, changed 26 cases' energies by 0.035 eV on average (1.3% of their mean size), and by at most 0.18. A finer k-mesh changed 24 cases' energies by 0.007 eV on average (0.2% of their mean size), and by at most 0.08.", "With two or more ligands on the atom, one search alone can miss a far lower form. ", "Molecules and crystals passed our check of the changes between like cases, against measured or tabulated enthalpies, which include the vibrations that these energies lack. r²SCAN+rVV10's mean errors, with their shares of the enthalpies' mean size, were 0.17 eV (5%) for 19 sublimations of halides, 0.10 eV (9%) for 13 gaseous dimers and adducts, 0.31 eV (33%) for 9 gas reactions that each exchange two to four F for Cl (half of it from InF₃ alone) and 0.33 eV (35%) for 4 reactions that form gaseous acetylacetonates. In the first two groups its values mostly lie above the enthalpies. On r²SCAN+rVV10's structures the four shares were 4, 8, 50 and 52% in HSE06-D3(BJ); 11, 10, 39 and 46% in rev-vdW-DF2; 43, 42, 41 and 53% in RPBE; 4, 5, 35 and 24% in ωB97M-V.", "Energies are electronic ones, extrapolated to no smearing, with no zero-point, thermal or entropy terms and no spin–orbit coupling. They hold for this slab and coverage, and the slab's size wasn't varied for this case.", "These are differences between minima. No barrier was calculated, nor any decomposition of the ligands, and each gas is the one written molecule, though some would condense or form larger ones."], "values": [{"quantity": "energy to take up the last ligand from its acid", "definition": "[the surface with 2 OiPr on its Zr atom and 2 F fewer] + iPrOH → [the surface with 3 OiPr on its Zr atom and 3 F fewer] + HF", "eV": {"r²SCAN+rVV10": 0.17, "HSE06-D3(BJ)": 0.1, "rev-vdW-DF2": 0.17, "RPBE": 0.75, "ωB97M-V": 0.12}, "agreement": "The 4 methods with dispersion agree on the sign, and span 0.07 eV, or 41% of r²SCAN+rVV10's value. RPBE, without dispersion, has the same sign as r²SCAN+rVV10."}, {"quantity": "energy for the atom to leave with its ligands", "definition": "[the surface with 3 OiPr on its Zr atom and 3 F fewer] → [the surface without its Zr atom and 4 F] + ZrF(OiPr)₃", "eV": {"r²SCAN+rVV10": 3.27, "HSE06-D3(BJ)": 2.78, "rev-vdW-DF2": 2.46, "RPBE": -0.53, "ωB97M-V": 3.26}, "agreement": "The 4 methods with dispersion agree on the sign, and span 0.81 eV, or 25% of r²SCAN+rVV10's value. RPBE, without dispersion, has the opposite sign to r²SCAN+rVV10."}, {"quantity": "energy for the atom to leave as its plain halide", "definition": "[the starting surface] → [the surface without its Zr atom and 4 F] + ZrF₄", "eV": {"r²SCAN+rVV10": 2.1, "HSE06-D3(BJ)": 1.54, "rev-vdW-DF2": 1.21, "RPBE": -0.87, "ωB97M-V": 2.12}, "agreement": "The 4 methods with dispersion agree on the sign, and span 0.91 eV, or 43% of r²SCAN+rVV10's value. RPBE, without dispersion, has the opposite sign to r²SCAN+rVV10."}, {"quantity": "energy of the whole removal from this site", "definition": "[the starting surface] + 3 iPrOH → [the surface without its Zr atom and 4 F] + ZrF(OiPr)₃ + 3 HF", "eV": {"r²SCAN+rVV10": 3.36, "HSE06-D3(BJ)": 2.6, "rev-vdW-DF2": 2.38, "RPBE": 0.7, "ωB97M-V": 3.29}, "agreement": "The 4 methods with dispersion agree on the sign, and span 0.98 eV, or 29% of r²SCAN+rVV10's value. RPBE, without dispersion, has the same sign as r²SCAN+rVV10."}, {"quantity": "energy of the whole removal from the bulk crystal", "definition": "[one Zr atom's share of the bulk crystal] + 3 iPrOH → ZrF(OiPr)₃ + 3 HF", "eV": {"r²SCAN+rVV10": 3.86, "HSE06-D3(BJ)": 3.35, "rev-vdW-DF2": 3.06, "RPBE": 1.94, "ωB97M-V": 3.79}, "agreement": "The 4 methods with dispersion agree on the sign, and span 0.80 eV, or 21% of r²SCAN+rVV10's value. RPBE, without dispersion, has the same sign as r²SCAN+rVV10."}], "notes": ["HSE06-D3(BJ), rev-vdW-DF2 and above all RPBE put the prepared surface below the rebuilt one, which shifts their values wherever only one side is rebuilt.", "With 2 OiPr, the Zr atom has moved 2.9 Å from its place in the rebuilt surface.", "With 3 OiPr, the Zr atom has moved 2.9 Å from its place in the rebuilt surface."], "states": {"about": "All of these are r²SCAN+rVV10's, unless a key names another method. An atom's number is its place in the cell, and a bonded neighbour is any atom within about 1.3 times the sum of the covalent radii. A slab's gap and edges are those of the whole thin slab at its k-points, surface states and underside included, so they aren't the material's own. Where a molecule has no bound empty level, its LUMO is a state of its box. The dipole is the whole cell's, and is positive where its positive end is on top. Numbers differ from state to state. Positions are those of the reacting atom, its ligands and their bonded neighbours, or of the atoms around a vacancy, with the vacuum along +z.", "each": [{"state": "the starting surface", "formula": "Zr₃₃F₁₃₂", "other_starts_relaxed_by_dft_lie_higher_by_eV": [0.06], "bonded_neighbours_Å": {"Zr161": "F164 1.88, F146 2.00, F165 2.04, F162 2.07, F141 2.07, F163 2.08"}, "bonds_that_tie_it_to_the_surface_Å": {"Zr161": [2.0, 2.04, 2.07, 2.07, 2.08]}, "bader_charges_e": {"Zr161": 2.88}, "gap_eV": {"r²SCAN+rVV10": 5.35, "HSE06-D3(BJ)": 6.89}, "band_edges_from_the_vacuum_eV": {"r²SCAN+rVV10": {"highest_filled": -10.2, "lowest_empty": -4.84}, "HSE06-D3(BJ)": {"highest_filled": -11.37, "lowest_empty": -4.48}}, "dipole_e_Å": 0.36, "positions_Å": "F141 9.02 8.54 17.37; F146 10.94 7.50 18.76; Zr161 9.47 8.69 19.39; F162 7.69 9.72 19.18; F163 10.50 10.39 18.79; F164 9.75 8.88 21.24; F165 8.31 7.00 19.41"}, {"state": "the surface with 2 OiPr on its Zr atom and 2 F fewer", "formula": "Zr₃₃C₆H₁₄O₂F₁₃₀", "other_starts_relaxed_by_dft_lie_higher_by_eV": [0.16, 0.35, 0.37, 0.39], "bonded_neighbours_Å": {"Zr160": "F162 1.89, F161 1.90, F148 2.14, F126 2.28, O175 2.12, O164 2.12"}, "bonds_that_tie_it_to_the_surface_Å": {"Zr160": [2.14, 2.28]}, "ligands'_bonds_to_metal_atoms_Å": ["OiPr: O164–Zr26 2.08, O164–Zr160 2.12", "OiPr: O175–Zr23 2.08, O175–Zr160 2.12"], "rise_from_its_starting_place_Å": 0.43, "bader_charges_e": {"Zr160": 2.78, "O164": -1.2, "O175": -1.19, "sum over the ligands": -1.07}, "gap_eV": {"r²SCAN+rVV10": 4.32, "HSE06-D3(BJ)": 5.49}, "dipole_e_Å": 0.72}, {"state": "the surface with 3 OiPr on its Zr atom and 3 F fewer", "formula": "Zr₃₃C₉H₂₁O₃F₁₂₉", "other_starts_relaxed_by_dft_lie_higher_by_eV": [0.42, 0.42, 0.67, 0.97, 1.03, 1.06], "bonded_neighbours_Å": {"Zr160": "O163 1.88, O185 2.15, O174 2.15, F161 1.91, F148 2.21, F126 2.31"}, "bonds_that_tie_it_to_the_surface_Å": {"Zr160": [2.21, 2.31]}, "ligands'_bonds_to_metal_atoms_Å": ["OiPr: O163–Zr160 1.88", "OiPr: O174–Zr26 2.08, O174–Zr160 2.15", "OiPr: O185–Zr23 2.08, O185–Zr160 2.15"], "rise_from_its_starting_place_Å": 0.5, "bader_charges_e": {"Zr160": 2.7, "O163": -1.17, "O174": -1.2, "O185": -1.2, "sum over the ligands": -1.62}, "gap_eV": {"r²SCAN+rVV10": 3.44, "HSE06-D3(BJ)": 4.53}, "band_edges_from_the_vacuum_eV": {"r²SCAN+rVV10": {"highest_filled": -7.57, "lowest_empty": -4.13}, "HSE06-D3(BJ)": {"highest_filled": -8.33, "lowest_empty": -3.8}}, "dipole_e_Å": 0.97, "positions_Å": "Zr23 11.28 11.30 17.01; Zr26 12.37 7.16 17.03; F126 11.85 9.25 17.61; F148 14.05 10.18 18.89; Zr160 12.24 9.39 19.89; F161 13.20 9.77 21.49; O163 10.67 8.81 20.74; C164 9.57 8.52 21.60; C165 9.24 7.04 21.58; C166 9.91 8.98 23.01; H167 8.72 9.08 21.20; H168 9.96 6.47 22.17; H169 9.23 6.66 20.56; H170 8.24 6.88 22.01; H171 10.76 8.42 23.38; H172 9.06 8.80 23.67; H173 10.15 10.04 23.04; O174 12.75 7.47 19.06; C175 13.51 6.57 19.98; C176 12.69 6.28 21.21; C177 14.84 7.22 20.28; H178 13.65 5.64 19.42; H179 11.71 5.88 20.93; H180 12.56 7.17 21.84; H181 13.21 5.53 21.80; H182 14.72 8.11 20.89; H183 15.37 7.50 19.37; H184 15.47 6.52 20.82; O185 11.37 11.17 19.08; C186 10.90 12.30 19.94; C187 12.00 12.68 20.91; C188 9.61 11.90 20.62; H189 10.73 13.13 19.26; H190 12.94 12.88 20.39; H191 12.16 11.90 21.66; H192 11.71 13.59 21.42; H193 9.79 11.18 21.40; H194 8.89 11.49 19.91; H195 9.16 12.79 21.06"}, {"state": "iPrOH", "formula": "C₃H₈O", "bonded_neighbours_Å": {"H1": "O2 0.96"}, "bader_charges_e": {"H1": 0.55, "O2": -1.11}}, {"state": "HF", "formula": "HF", "bonded_neighbours_Å": {"H1": "F2 0.92"}, "bader_charges_e": {"H1": 0.72, "F2": -0.72}}, {"state": "the surface without its Zr atom and 4 F", "formula": "Zr₃₂F₁₂₈", "other_starts_relaxed_by_dft_lie_higher_by_eV": [0.28], "bonded_neighbours_Å": {"F141": "Zr21 1.88", "F160": "Zr23 1.87", "Zr21": "F141 1.88, F142 1.91, F114 2.12, F111 2.14, F127 2.17, F110 2.21, F128 2.25", "Zr30": "F147 1.87, F128 2.02, F117 2.04, F134 2.04, F139 2.05, F109 2.12", "Zr26": "F148 1.87, F118 2.07, F122 2.08, F120 2.08, F125 2.10, F126 2.15, F121 2.20", "Zr22": "8 F at 2.07 to 2.14"}, "gap_eV": {"r²SCAN+rVV10": 5.56, "HSE06-D3(BJ)": 7.06}, "dipole_e_Å": 0.02, "positions_Å": "Zr21 5.99 9.62 17.95; Zr22 8.85 8.41 15.14; Zr26 12.36 7.21 17.04; Zr30 7.30 5.73 17.91; F141 6.92 10.15 19.50; F160 11.33 11.30 18.92"}, {"state": "ZrF(OiPr)₃", "formula": "ZrC₉H₂₁O₃F", "bonded_neighbours_Å": {"Zr1": "O14 1.93, O3 1.93, O25 1.93, F2 1.93"}, "bader_charges_e": {"Zr1": 2.64, "F2": -0.73, "O3": -1.25, "O14": -1.25, "O25": -1.25}, "homo_lumo_gap_eV": {"r²SCAN+rVV10": 6.2, "HSE06-D3(BJ)": 6.74}, "positions_Å": "Zr1 11.32 11.13 8.12; F2 12.28 11.30 6.44; O3 11.30 9.28 8.65; C4 11.08 8.02 9.26; C5 11.17 8.16 10.77; C6 9.74 7.47 8.81; H7 11.88 7.35 8.92; H8 11.06 7.19 11.26; H9 10.38 8.83 11.13; H10 12.14 8.59 11.06; H11 8.94 8.13 9.15; H12 9.57 6.48 9.24; H13 9.70 7.39 7.73; O14 12.20 12.18 9.47; C15 12.66 12.83 10.63; C16 13.00 11.81 11.70; C17 11.61 13.83 11.10; H18 13.57 13.38 10.35; H19 12.10 11.25 11.98; H20 13.74 11.10 11.32; H21 13.41 12.29 12.58; H22 10.70 13.30 11.38; H23 11.97 14.38 11.97; H24 11.37 14.53 10.31; O25 9.51 11.75 7.89; C26 8.17 12.14 8.03; C27 7.33 10.94 8.43; C28 8.06 13.27 9.03; H29 7.83 12.50 7.05; H30 6.27 11.20 8.49; H31 7.65 10.57 9.41; H32 7.44 10.13 7.70; H33 8.39 12.93 10.02; H34 7.03 13.63 9.12; H35 8.69 14.11 8.74"}, {"state": "ZrF₄", "formula": "ZrF₄", "bonded_neighbours_Å": {"Zr1": "F5 1.90, F3 1.90, F2 1.90, F4 1.90"}, "bader_charges_e": {"Zr1": 2.75, "F5": -0.69}}]}, "run_times": ["r²SCAN+rVV10 relaxation in our DFT code, with the learned potential PET-MAD choosing the steps, 18 runs (160 to 195 atoms): 61 to 401 s each on 16 vCPUs (AMD EPYC, AMD EPYC 9755, Intel Xeon, Intel Xeon 6975P-C).", "r²SCAN+rVV10 single point in our DFT code, with a search for lower electronic states, 18 runs (160 to 195 atoms): 142 to 597 s each on 16 vCPUs (AMD EPYC, AMD EPYC 9755, Intel Xeon, Intel Xeon 6975P-C).", "search for low forms with the learned potential PET-MAD and D3(BJ), 9 runs (160 to 195 atoms): 2,349 to 5,414 s each on 16 vCPUs (AMD EPYC, Intel Xeon).", "search for low forms with the learned potential PET-MAD and D3(BJ) (165 atoms): 3,458 s on 32 vCPUs (AMD EPYC).", "rev-vdW-DF2 single point in our DFT code, with a search for lower electronic states, 5 runs (160 to 195 atoms): 96 to 194 s each on 16 vCPUs (AMD EPYC, AMD EPYC 9755).", "RPBE single point in our DFT code, with a search for lower electronic states, 5 runs (160 to 195 atoms): 77 to 220 s each on 16 vCPUs (AMD EPYC, AMD EPYC 9755).", "HSE06-D3(BJ) single point in our DFT code, with a search for lower electronic states, 3 runs (165 to 195 atoms): 23 to 33 s each on one H100.", "ωB97M-V single point in our DFT code, with a search for lower electronic states, 3 runs (165 to 195 atoms): 79 to 89 s each on one H100.", "search for a molecule's low forms with the learned potential OrbMol-v2, 4 runs (2 to 35 atoms): 13 to 147 s each on 8 vCPUs (AMD EPYC, Intel Xeon).", "r²SCAN+rVV10 relaxation of a molecule in our DFT code, with the learned potential OrbMol-v2 choosing the steps, 4 runs (2 to 35 atoms): 12 to 147 s each on 16 vCPUs (AMD EPYC, Intel Xeon).", "r²SCAN+rVV10 single point of a molecule in our DFT code, with a search for lower electronic states, 3 runs (2 to 12 atoms): 32 to 44 s each on 8 vCPUs (AMD EPYC).", "rev-vdW-DF2 single point of a molecule in our DFT code, with a search for lower electronic states, 3 runs (2 to 12 atoms): 18 to 24 s each on 8 vCPUs (AMD EPYC).", "RPBE single point of a molecule in our DFT code, with a search for lower electronic states, 3 runs (2 to 12 atoms): 9 to 14 s each on 8 vCPUs (AMD EPYC).", "HSE06-D3(BJ) single point of a molecule in our DFT code, with a search for lower electronic states, 2 runs (2 to 12 atoms): 19 to 32 s each on 8 vCPUs (AMD EPYC).", "a run of our DFT code that needed more memory (12 atoms): 41 s on 8 vCPUs (AMD EPYC).", "ωB97M-V single point of a molecule in our DFT code, with a search for lower electronic states, 2 runs (5 to 12 atoms): 14 to 16 s each on one H200.", "ωB97M-V single point of a molecule in our DFT code, with a search for lower electronic states (2 atoms): 66 s on 8 vCPUs (AMD EPYC).", "HSE06-D3(BJ) single point in our DFT code, with a search for lower electronic states, 2 runs (160 atoms): 21 to 22 s each on one H200.", "ωB97M-V single point in our DFT code, with a search for lower electronic states, 2 runs (160 atoms): 59 to 61 s each on one H200.", "r²SCAN+rVV10 single point of a molecule in our DFT code, with a search for lower electronic states (35 atoms): 149 s on 16 vCPUs (Intel Xeon 6975P-C).", "rev-vdW-DF2 single point of a molecule in our DFT code, with a search for lower electronic states (35 atoms): 56 s on 16 vCPUs (AMD EPYC).", "RPBE single point of a molecule in our DFT code, with a search for lower electronic states (35 atoms): 29 s on 16 vCPUs (AMD EPYC).", "HSE06-D3(BJ) single point of a molecule in our DFT code, with a search for lower electronic states (35 atoms): 125 s on 16 vCPUs (AMD EPYC).", "a run of our DFT code that needed more memory (35 atoms): 664 s on 16 vCPUs (Intel Xeon).", "ωB97M-V single point of a molecule in our DFT code, with a search for lower electronic states (35 atoms): 36 s on one H100.", "HSE06-D3(BJ) single point of a molecule in our DFT code, with a search for lower electronic states (5 atoms): 12 s on one H200.", "r²SCAN+rVV10 single point of the bulk crystal in our DFT code, with a search for lower electronic states (30 atoms): 18 s on 16 vCPUs (AMD EPYC).", "rev-vdW-DF2 single point of the bulk crystal in our DFT code, with a search for lower electronic states (30 atoms): 11 s on 16 vCPUs (AMD EPYC).", "RPBE single point of the bulk crystal in our DFT code, with a search for lower electronic states (30 atoms): 10 s on 16 vCPUs (AMD EPYC).", "HSE06-D3(BJ) single point of the bulk crystal in our DFT code, with a search for lower electronic states (30 atoms): 23 s on one H200.", "ωB97M-V single point of the bulk crystal in our DFT code, with a search for lower electronic states (30 atoms): 36 s on one H200."]}